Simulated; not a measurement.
{"formula": "Mo2Pd3Pt2", "space_group": "C2/m", "property": "orbital make-up of the electronic states", "method": {"name": "r²SCAN, with Löwdin's projections of the states", "program": "our DFT code", "known_error": "In our tests on 61 crystals, our DFT code and VASP agreed within 0.05 eV on a centre and 1 point on a share nine times in ten, but another choice of orbitals often changes a share by 10 to 60% of itself, and typically moves a centre by 0.1 eV, or by 0.3 for an early metal's d and 0.7 for a metal's p."}, "notes": ["Our DFT code projects the states on free atoms' orbitals, made orthogonal by Löwdin's method, and our own script averages over energy, so counts and shares are approximate.", "A shell's centre is the mean energy of the middle 80% of its filled states, over all its element's atoms, and its marks are the means around their 10% and 90% points. Its count includes its share of the bonds, so a formally empty shell has one too.", "Energies are from the Fermi level, and states are counted down to −12 eV, or −17 for Mo 4d. A shell may have gaps between its marks, so its centre is a mean and needn't be a level. Weight in a distant band can pull a mark far out, and the centre too.", "Densities of states are of both spins, and are converged to about 5%, except beside narrow peaks and in dips. Those at the Fermi level are averaged over about 0.1 eV, so beside a steep edge they take in its tail.", "The rest of the states lies in shells that aren't named, such as most elements' outer s, or in no orbital, as between the atoms. Most metals' empty p shells aren't projected on, so their neighbours' counts and shares take in part of that weight.", "These states are calculated without spin–orbit coupling, which would split Pt 5d."], "values": {"filled_shells": {"Mo 4d": {"electrons_per_atom": 5.1, "centre_eV": -2.77, "lower_mark_eV": -5.7, "upper_mark_eV": -0.4}, "Pd 4d": {"electrons_per_atom": 9.2, "centre_eV": -3.32, "lower_mark_eV": -5.6, "upper_mark_eV": -1.1}, "Pt 5d": {"electrons_per_atom": 8.9, "centre_eV": -3.77, "lower_mark_eV": -5.7, "upper_mark_eV": -1.3}}, "states_at_the_fermi_level_per_eV_per_atom": 0.69, "mean_states_per_eV_per_atom_in_ranges_from_the_fermi_level": {"−1.5 to 0 eV": 0.99, "−0.3 to 0 eV": 0.83, "0 to 0.3 eV": 0.75, "0 to 1.5 eV": 0.69}, "shares_at_the_fermi_level_percent": {"Mo 4d": 42, "Pd 4d": 26, "Pt 5d": 20, "the rest": 12}, "states_at_the_fermi_level_per_eV_per_atom_of_its_element": {"Mo 4d": 1.01, "Pd 4d": 0.43, "Pt 5d": 0.49}}, "structure": {"cell": {"a": 8.854, "b": 3.875, "c": 6.184, "beta": 97.3}, "sites": [["Mo", "4i", 0.2801, 0, 0.8616], ["Pd", "2a", 0, 0, 0], ["Pd", "4i", 0.1443, 0, 0.4319], ["Pt", "4i", 0.4271, 0, 0.2746]], "relaxed_in": "r²SCAN", "starting_structure": "a calculated one from the Alexandria database"}, "ground_state": {"method": "r²SCAN", "program": "our DFT code", "energy_above_hull_meV_per_atom": 66, "magnetic_order": "none"}, "notes_on_the_results": {"notes": ["Within 1.5 eV of the Fermi level the density of states, per eV and atom and averaged over about 0.1 eV, is highest (1.28) at −0.95 eV. Within 1.5 eV of the Fermi level it is lowest (0.58) at +0.75 eV."]}, "run_times": {"this_property": ["Our DFT code, r²SCAN single point with density of states (7 atoms, 600 k-points, 3,971-point k-mesh for the density of states): 37 s on 16 vCPUs (AMD EPYC)."]}}